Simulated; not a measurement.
{"formula": "YbP", "space_group": "Fm-3m", "property": "the elastic constants, and the bulk, shear and Young's moduli", "method": {"name": "small strains, starting from the crystal as relaxed in r²SCAN+rVV10", "program": "our DFT code", "run_in": "r²SCAN+rVV10", "as_run": ["Our DFT code strained the relaxed crystal, in r²SCAN+rVV10."], "in_general": "The cell is strained slightly along each independent direction, its atoms are relaxed, and the elastic constants are read from the stresses, in the ground state's own method and magnetic order. The moduli are Hill's means for a dense polycrystal at 0 K. They say how a perfect crystal gives at first, and nothing of when it yields or breaks. Our DFT code, VASP or ABINIT gives the forces and stresses, and our own scripts fit the constants to them. Outside our DFT code they also relax the atoms, and they correct VASP's stress for its cutoff."}, "notes": ["Our DFT code strained the relaxed crystal, in r²SCAN+rVV10."], "caution": "Some of these results are doubtful; see the notes after them.", "structure": {"cell": {"a": 5.581}, "sites": [["Yb", "4a", 0, 0, 0], ["P", "4b", 0.5, 0.5, 0.5]], "relaxed_in": "r²SCAN+rVV10", "starting_structure": "a calculated one from the Materials Project"}, "values": {"bulk_modulus_in_GPa": null, "shear_modulus_in_GPa": null, "Young's_modulus_in_GPa": null}, "notes_on_the_results": {"notes": ["Stiffness: no reliable result. The energy jumps in a strained cell, as it does where the electrons end in another state, so the stresses give no reliable elastic constants.", "A linear fit to the stresses all the same gives, in GPa, C₁₁ = 190, C₁₂ = 22.0, C₄₄ = 20.9 (atoms relaxed under strains of about 2%, averaged over magnetic domains). Hill's mean of those gives a bulk modulus of 78.1 GPa and a shear modulus of 38.1 GPa. These numbers may be far off, and don't count as results."]}, "run_times": {"this_calculation": ["Our DFT code, r²SCAN+rVV10 relaxation in a fixed cell for the elastic constants, 5 runs (4 atoms, 4,693 k-points, spin-polarised, 1 step): 47 s to 2.9 min each on 16 vCPUs (AMD EPYC), summing to 7.3 min."]}}